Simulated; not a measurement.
{"material": "amorphous Si₂N₂O", "defect": "Se in place of N", "method": "These results are calculated by density functional theory, in the hybrid HSE06 unless a key names another functional. The film is modelled by 6 periodic cells, with no surface, which were chosen from 32 for a low energy, a wide gap and few dangling bonds. First the learned potential PET-MAD-S 1.6 quenched 1 from the melt at about 60 K/ps, with springs to keep hot anions from pairing; learned NEP potentials quenched 5 from the melt at about 4 K/ps and a chosen density, with springs against gas molecules, and the learned PET-MAD-S 1.6 annealed those. r²SCAN then aged each by keeping whichever of over 100 local disturbances lowered it, and r²SCAN+rVV10 relaxed it to zero stress. Plain r²SCAN then relaxed its atoms once more. Each site is a random N atom of a cell. The film only relaxes about the defect, and isn't melted or annealed with it, so an impurity that was there during growth may be bonded otherwise. Our plane-wave PAW DFT code relaxed each charge at fixed volume and spin, first in r²SCAN (500 eV) from distorted starts and from the neighbouring charges' structures, and then in HSE06 (450 eV) from the best of those, at the k-point (¼, ¼, ¼), with Γ too for the band edges. Spin–orbit coupling and zero-point motion are left out. Charged cells have Kumagai and Oba's correction, and vertical levels that of Gake et al., both in our own code, with the film's dielectric constants from perturbation theory in r²SCAN, at Γ in one to three of its cells.", "known_error": "In our tests, mostly on vacancies, H and main-group guests in oxides and nitrides, a site's thermodynamic level in HSE06 moved by 0.05 eV in VASP at the same structures (root mean square), by 0.2 in a cell four times as large, and by 0.2 with 60% more starts, which moved a mean of six sites by 0.1. Most hardly moved, and a few by 1 eV or more. Those starts moved HSE06's vertical levels by 0.4 eV, and formation energies in both HSE06 and r²SCAN by 0.2, apart from two sites in Si₃N₄. Where we compared them, HSE06's gaps of such cells lay from about 1.5 eV under measured ones (SiO₂ and AlN) to about 1 over (Nb₂O₅), so whether a level near an edge is in a real film's gap isn't settled.", "check_against_measurements": "We found no measured level of an identified defect in an amorphous nitride. In HSE06, eleven vertical levels in amorphous oxides were 0.9 eV from measured absorption, photoemission and detrapping energies (root mean square), which misses our bar of 0.6, though an absorption also has the attraction that these leave out. The error in a change was 1.2 eV, against 2.1 for predicting none. HSE06's thermodynamic levels in two silicate glasses failed against redox potentials in melts: under 80% of pairs were in order, and changes were worse than predicting none. A melt compensates each charge and these cells don't, and the errors follow the defect's charge, by about 1 eV for each unit.", "warnings": ["Some of these results are doubtful; see the notes after them."], "definitions": "A level is the Fermi level at which two relaxed charges are equal in energy, whatever barrier lies between them. A vertical level keeps the atoms of its first charge, and has no attraction between electron and hole. Each method's edges are its own highest filled and lowest empty levels of the same cell with nothing added. They can be tail states, and they and the film's own traps can lie on the miscoordinated atoms that a fast quench leaves. U is the level at which a charge gains an electron less that at which it loses one. It is given only at sites where every carrier is on or beside the defect, so its mean needn't be the difference of the mean levels. A carrier counts as spread if under about half of it lies in a sphere of 15 atoms' volume. So small a cell can't hold a shallow, hydrogen-like state. A state with no unpaired electron is spin-restricted. Each method has its own state of each charge, which is the lowest that it found, except that one with a spread carrier has to be 0.7 eV lower to count, and one with a carrier trapped elsewhere 0.5 eV. Charges that weren't tried can be lower, as the film itself can trap further carriers. A bond is any contact within 0.45 Å of the covalent radii's sum that no third atom bridges at over 80°. Formation energies have the Fermi level at the method's own valence edge, and exchange atoms with trigonal Se and N₂ molecules. They leave out what the glass itself gained, where undoing the defect shows a gain. An atom's spin or share is that in its Voronoi cell.", "charges_tried": ["+2", "+1", "0", "−1"], "site": "4 of 6", "place_angstrom": [7.15, 4.11, 5.3], "bonds_of_the_N_that_was_there_in_r2scan": "Si at 1.71, Si at 1.73, Si at 1.74 Å", "the_host_cells_atoms_by_number_of_bonds_in_r2scan": {"N": {"2": 1, "3": 42, "4": 1}, "O": {"2": 21, "3": 1}, "Si": {"4": 43, "5": 1}}, "structure_before_relaxing_made_from_the_r2scan_host": {"lattice_angstrom": [[10.914, -0.054, 0.13], [-0.053, 10.966, 0.241], [0.13, 0.241, 10.804]], "positions_angstrom": {"N1": [7.07, 7.89, 7.65], "N2": [8.35, 8.56, 3.06], "N3": [9.15, 5.31, 3.82], "N4": [4.66, 2.95, 1.29], "N5": [0.16, 7.31, 9.92], "N6": [0.18, 7.77, 3.77], "N7": [9.4, 1.36, 2.13], "N8": [4.72, 7.59, 9.45], "N9": [1.96, 6.48, 0.44], "N10": [10.13, 6.5, 1.86], "N11": [2.48, 6.41, 8.42], "N12": [0.32, 10.53, 9.38], "N13": [7.04, 9.57, 5.29], "N14": [10.69, 0.41, 7.08], "N15": [4.58, 2.88, 9.33], "N16": [0.65, 8.8, 1.21], "N17": [1.11, 5.06, 3.79], "N18": [4.57, 0.67, 7.57], "N19": [6.7, 1.43, 5.86], "N20": [6.26, 9.37, 9.93], "N21": [10.74, 10.15, 3.73], "N22": [9.74, 8.45, 8.15], "N23": [2.72, 9.41, 2.91], "N24": [6.81, 4.29, 10.28], "N25": [9.08, 0.67, 4.9], "N26": [0.22, 2.04, 4.36], "N27": [8.83, 8.58, 10.92], "N28": [4.14, 2.86, 6.56], "N29": [2.09, 1.67, 8.58], "N30": [4.63, 4.91, 4.65], "N31": [6.81, 4.12, 2.55], "N32": [9.22, 5.74, 6.67], "N33": [9.28, 2.9, 6.58], "N34": [4.42, 7.42, 1.33], "N35": [1.86, 0.17, 0.3], "N36": [9.03, 4.03, 0.93], "N37": [4.16, 11.0, 5.42], "N38": [3.83, 0.69, 2.48], "N39": [4.1, 5.25, 10.42], "N40": [7.07, 0.14, 3.15], "N41": [5.15, 9.08, 3.41], "N42": [2.75, 3.19, 3.56], "N43": [4.99, 5.14, 7.8], "O44": [4.12, 9.87, 0.55], "O45": [9.26, 8.27, 5.68], "O46": [2.71, 5.19, 6.16], "O47": [7.08, 1.91, 0.96], "O48": [8.5, 10.62, 9.13], "O49": [2.2, 10.32, 7.25], "O50": [0.53, 4.55, 7.42], "O51": [0.39, 3.21, 2.02], "O52": [0.66, 7.03, 6.59], "O53": [3.16, 6.91, 3.8], "O54": [2.4, 3.08, 10.89], "O55": [7.64, 10.5, 0.95], "O56": [7.62, 6.35, 1.67], "O57": [9.33, 3.99, 8.99], "O58": [6.92, 3.19, 7.84], "O59": [5.27, 2.46, 3.88], "O60": [7.24, 6.82, 5.12], "O61": [8.61, 6.26, 9.69], "O62": [4.64, 9.01, 7.33], "O63": [10.91, 2.27, 10.65], "O64": [2.31, 8.95, 9.78], "O65": [3.49, 5.1, 2.18], "Si66": [10.14, 1.57, 5.9], "Si67": [4.92, 8.69, 10.79], "Si68": [10.18, 0.81, 3.57], "Si69": [3.12, 10.66, 1.51], "Si70": [9.83, 4.28, 7.47], "Si71": [10.1, 2.67, 1.21], "Si72": [4.06, 10.4, 3.85], "Si73": [8.49, 4.71, 10.17], "Si74": [4.24, 4.56, 6.29], "Si75": [7.34, 8.14, 6.09], "Si76": [5.95, 3.99, 4.05], "Si77": [0.45, 7.12, 0.78], "Si78": [3.76, 2.05, 8.1], "Si79": [3.02, 5.13, 3.75], "Si80": [7.46, 0.29, 4.84], "Si81": [9.49, 7.61, 9.65], "Si82": [1.08, 3.31, 3.5], "Si83": [1.27, 9.93, 10.63], "Si84": [4.96, 1.43, 6.0], "Si85": [6.85, 9.4, 3.58], "Si86": [3.91, 3.59, 10.72], "Si87": [3.82, 10.33, 7.02], "Si88": [7.53, 2.85, 6.39], "Si89": [4.01, 2.37, 2.79], "Si90": [1.83, 7.37, 9.63], "Si91": [4.12, 6.09, 8.93], "Si92": [8.19, 5.49, 5.26], "Si93": [9.91, 10.19, 8.44], "Si94": [7.82, 0.76, 1.75], "Si95": [9.74, 8.76, 4.12], "Si96": [0.96, 9.08, 2.88], "Si97": [5.79, 8.5, 8.45], "Si98": [8.3, 4.97, 2.28], "Si99": [8.69, 7.56, 1.66], "Si100": [5.88, 3.93, 8.82], "Si101": [3.5, 6.02, 0.91], "Si102": [1.57, 5.78, 7.13], "Si103": [6.31, 3.32, 1.07], "Si104": [1.55, 1.88, 10.25], "Si105": [3.93, 7.98, 2.88], "Si106": [10.0, 7.32, 6.88], "Si107": [7.79, 9.88, 10.4], "Si108": [1.26, 0.34, 7.84], "Si109": [10.73, 6.05, 3.49], "Se110": [7.15, 4.11, 5.3]}}, "gap_in_hse06_ev": 4.78, "gap_in_r2scan_ev": 3.81, "levels": [{"charges": "+2/+1", "above_valence_edge_in_hse06_ev": 0.18, "below_conduction_edge_in_hse06_ev": 4.6, "above_valence_edge_in_r2scan_ev": -0.34, "notes_on_hse06": ["Here a carrier lies mainly on the film's atoms beyond the defect's first neighbours at charge +2, in a trap that the film has anyway or that the defect made."]}, {"charges": "+1/0", "above_valence_edge_in_hse06_ev": 3.27, "below_conduction_edge_in_hse06_ev": 1.51, "above_valence_edge_in_r2scan_ev": 2.52, "notes_on_hse06": ["Here the spin changes on the atoms beside the Se, and hardly on the Se itself."]}, {"charges": "0/−1", "above_valence_edge_in_hse06_ev": 3.01, "below_conduction_edge_in_hse06_ev": 1.76, "above_valence_edge_in_r2scan_ev": 2.37, "notes_on_hse06": ["Here the spin changes on the atoms beside the Se, and hardly on the Se itself."]}, {"charges": "+1/−1", "above_valence_edge_in_hse06_ev": 3.14, "below_conduction_edge_in_hse06_ev": 1.64, "above_valence_edge_in_r2scan_ev": 2.44}], "vertical_levels": [{"from_charge": "0", "to_charge": "+1", "above_valence_edge_in_hse06_ev": 1.1, "below_conduction_edge_in_hse06_ev": 3.67}, {"from_charge": "0", "to_charge": "−1", "above_valence_edge_in_hse06_ev": 4.85, "below_conduction_edge_in_hse06_ev": -0.07, "notes_on_hse06": ["Here it lies within the conduction band."]}], "u_by_charge_in_hse06_ev": {"0": -0.25}, "states_in_hse06": [{"charge": "+2", "unpaired_electrons": 1, "carriers": "some trapped elsewhere in the film", "lowest_of_the_charges_tried_at_fermi_levels": "below 0.18 eV", "formation_energy_in_r2scan_ev": 4.15, "correction_included_in_hse06_ev": 1.34, "bonds_of_the_added_Se": "Si at 2.18, Si at 2.22, Si at 2.24, Si at 2.72 Å", "atoms_with_most_spin": [{"atom": "N42", "spin": 0.81, "from_the_added_atom_angstrom": 5.1, "bonds": "Si at 1.69, Si at 1.69 Å"}], "other_minima": [{"uncorrected_energy_over_this_in_hse06_ev": 0.32, "unpaired_electrons": 1}], "unpaired_electrons_tried_in_either_method": [1], "starts": {"HSE06": 2, "r²SCAN": 12}, "largest_force_ev_per_angstrom": 0.009, "relaxed_positions_of_atoms_that_moved_over_0.15_angstrom": {"N30": [4.39, 4.84, 4.6], "N32": [9.36, 5.84, 6.66], "N38": [4.0, 0.56, 2.37], "N42": [2.59, 2.8, 3.25], "O51": [0.22, 3.4, 2.03], "O53": [3.16, 7.06, 3.85], "O58": [6.89, 2.87, 8.1], "O60": [7.41, 6.99, 5.03], "O65": [3.33, 5.06, 2.29], "Si76": [5.68, 4.0, 3.82], "Si79": [2.93, 5.44, 3.84], "Si88": [7.62, 2.54, 6.72], "Si89": [4.05, 2.2, 2.63], "Si92": [8.43, 5.74, 5.22], "Si106": [10.11, 7.43, 6.9], "Se110": [6.82, 4.36, 5.72]}}, {"charge": "+1", "unpaired_electrons": 0, "lowest_of_the_charges_tried_at_fermi_levels": "above 0.18 eV and below 3.14 eV", "formation_energy_in_r2scan_ev": 3.81, "correction_included_in_hse06_ev": 0.44, "bonds_of_the_added_Se": "Si at 2.17, Si at 2.21, Si at 2.23, Si at 2.73 Å", "unpaired_electrons_tried_in_either_method": [0], "starts": {"HSE06": 1, "r²SCAN": 9}, "largest_force_ev_per_angstrom": 0.019, "relaxed_positions_of_atoms_that_moved_over_0.15_angstrom": {"N30": [4.47, 4.9, 4.61], "N32": [9.36, 5.83, 6.66], "O58": [6.88, 2.86, 8.12], "O60": [7.39, 6.98, 5.05], "Si76": [5.72, 4.0, 3.85], "Si88": [7.62, 2.52, 6.75], "Si92": [8.43, 5.74, 5.23], "Si106": [10.11, 7.42, 6.89], "Se110": [6.85, 4.33, 5.74]}}, {"charge": "0", "unpaired_electrons": 1, "carriers": "on or beside the defect", "formation_energy_in_r2scan_ev": 6.33, "bonds_of_the_added_Se": "Si at 2.16, Si at 2.19, Si at 2.54 Å", "atoms_with_most_spin": [{"atom": "Si88", "spin": 0.56, "from_the_added_atom_angstrom": 2.5, "bonds": "O at 1.62, N at 1.79, N at 1.85, Se at 2.54 Å"}, {"atom": "N33", "spin": 0.11, "from_the_added_atom_angstrom": 2.9, "bonds": "Si at 1.71, Si at 1.72, Si at 1.85 Å"}], "unpaired_electrons_tried_in_either_method": [1], "starts": {"HSE06": 1, "r²SCAN": 16}, "largest_force_ev_per_angstrom": 0.038, "relaxed_positions_of_atoms_that_moved_over_0.15_angstrom": {"N19": [6.66, 1.29, 5.92], "N32": [9.37, 5.83, 6.66], "N33": [9.44, 2.86, 6.71], "O50": [0.57, 4.65, 7.53], "O58": [6.9, 2.84, 8.14], "O60": [7.35, 6.94, 5.1], "Si76": [5.78, 3.99, 3.89], "Si88": [7.81, 2.05, 7.06], "Si92": [8.36, 5.67, 5.26], "Se110": [7.02, 4.03, 5.69]}}, {"charge": "−1", "unpaired_electrons": 0, "carriers": "on or beside the defect", "lowest_of_the_charges_tried_at_fermi_levels": "above 3.14 eV", "formation_energy_in_r2scan_ev": 8.7, "correction_included_in_hse06_ev": 0.1, "bonds_of_the_added_Se": "Si at 2.17, Si at 2.22, Si at 2.60 Å", "other_minima": [{"uncorrected_energy_over_this_in_hse06_ev": 1.07, "unpaired_electrons": 2, "carriers": "some trapped elsewhere in the film"}], "unpaired_electrons_tried_in_either_method": [0, 2], "starts": {"HSE06": 3, "r²SCAN": 22}, "largest_force_ev_per_angstrom": 0.039, "relaxed_positions_of_atoms_that_moved_over_0.15_angstrom": {"N8": [4.88, 7.57, 9.51], "N11": [2.68, 6.63, 8.41], "N15": [4.43, 2.88, 9.36], "N19": [6.54, 1.15, 5.94], "N26": [0.32, 1.92, 4.24], "N32": [9.47, 5.89, 6.65], "N33": [10.21, 3.19, 6.46], "N37": [4.02, 10.93, 5.46], "O50": [0.59, 5.03, 7.94], "O52": [0.87, 7.23, 6.55], "O57": [9.18, 3.99, 8.84], "O58": [6.69, 2.67, 8.14], "O60": [7.38, 6.86, 5.16], "Si70": [10.07, 4.4, 7.5], "Si88": [7.67, 1.77, 7.2], "Si90": [1.95, 7.48, 9.64], "Si92": [8.45, 5.62, 5.28], "Si100": [5.81, 3.79, 8.87], "Si102": [1.68, 5.97, 7.23], "Si106": [10.2, 7.44, 6.84], "Se110": [7.28, 3.83, 5.65]}}], "notes_on_the_results": {"warnings": ["In Si₃N₄, in both HSE06 and r²SCAN, a longer search lowered a few sites of defects in place of N by 2 eV or more, as the network rebonded about them, so these formation energies are the least settled."]}}